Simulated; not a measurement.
{"formula": "ZnGe13Si17P", "space_group": "Pm", "property": "plasma frequency and Fermi velocity", "method": {"name": "r²SCAN", "program": "The DFT code and BoltzTraP2 26.3.1", "known_error": "In our tests on 28 metals, its plasma frequencies missed the measured ones by 13% in the median and were mostly too high, most of all in the magnets Fe and FeSn, at 1.7 and 2.6 times the measured."}, "notes": ["BoltzTraP2 interpolated the bands from 613 irreducible k-points. The sums over the Fermi surface are at 300 K, without spin–orbit coupling. The plasma frequency is Drude's, unscreened. All electrons are taken to have one mean free path λ, which isn't calculated. Correlations that make electrons heavier are left out."], "values": {"plasma_frequency_eV": 1.28, "rms_fermi_velocity_1e5_m_per_s": 3.32, "resistivity_times_mean_free_path_1e-16_ohm_m2": 108, "lowest_plasma_frequency_eV": 0.45, "highest_plasma_frequency_eV": 1.63, "resistivity_times_mean_free_path_along_best_axis_1e-16_ohm_m2": 72.1, "resistivity_times_mean_free_path_along_worst_axis_1e-16_ohm_m2": 716}, "structure": {"cell": {"a": 5.54, "b": 3.914, "c": 31.138, "beta": 90.11}, "sites": [["Zn", "1a", -0.0094, 0, 0.0001], ["Ge", "1a", 0.0187, 0, 0.6235], ["Ge", "1a", 0.0247, 0, 0.8764], ["Ge", "1a", 0.0302, 0, 0.1223], ["Ge", "1a", 0.266, 0, 0.4358], ["Ge", "1a", 0.2691, 0, 0.6885], ["Ge", "1b", 0.5162, 0.5, 0.1855], ["Ge", "1b", 0.512, 0.5, 0.9387], ["Ge", "1b", 0.528, 0.5, 0.4356], ["Ge", "1b", 0.53, 0.5, 0.688], ["Ge", "1b", 0.7676, 0.5, 0.1209], ["Ge", "1b", 0.7751, 0.5, 0.2498], ["Ge", "1b", 0.7776, 0.5, 0.5007], ["Ge", "1b", 0.7805, 0.5, 0.753], ["Si", "1a", 0.0179, 0, 0.3722], ["Si", "1a", 0.0281, 0, 0.5001], ["Si", "1a", 0.027, 0, 0.2496], ["Si", "1a", 0.031, 0, 0.7527], ["Si", "1a", 0.2632, 0, 0.9407], ["Si", "1a", 0.2659, 0, 0.1872], ["Si", "1a", 0.2744, 0, 0.3116], ["Si", "1a", 0.2774, 0, 0.5615], ["Si", "1a", 0.2732, 0, 0.0591], ["Si", "1a", 0.2806, 0, 0.8138], ["Si", "1b", 0.5187, 0.5, 0.5626], ["Si", "1b", 0.51, 0.5, 0.0581], ["Si", "1b", 0.5178, 0.5, 0.3119], ["Si", "1b", 0.5222, 0.5, 0.8154], ["Si", "1b", 0.7684, 0.5, 0.6238], ["Si", "1b", 0.7733, 0.5, 0.8766], ["Si", "1b", 0.7753, 0.5, 0.3723], ["P", "1b", 0.7583, 0.5, 0.0006]], "relaxed_in": "r²SCAN", "starting_structure": "a calculated one from the Open Quantum Materials Database"}, "ground_state": {"method": "r²SCAN", "program": "dft", "energy_above_hull_meV_per_atom": 41, "magnetic_order": "none"}, "notes_on_the_results": {"notes": ["The plasma frequency is 1.63 eV along b, 1.43 along a and 0.45 along c, with a root mean square of 1.28. On their own k-mesh, these sums have 0.12 states per eV and atom at the Fermi level.", "The resistivity times λ is 72.1 × 10⁻¹⁶ Ω m² along b, 80.4 along a and 716 along c, with a harmonic mean of 108.", "The remaining notes are on the crystal's structure and ground state.", "The ground state's Fermi level lies about 0.4 eV below a gap of about 0.3 eV, with 1 hole between them for every 32 atoms."]}, "run_times": {"this_property": ["r²SCAN single point with band energies, 7 runs (32 atoms, 60 k-points): from 46 s (bands at 35 k-points) to 4.6 min (bands at 320 k-points) on 16 vCPUs, summing to 19 min.", "BoltzTraP2, band interpolation and Boltzmann transport, 4 runs (32 atoms): from 2 s (8 bands, 35 irreducible k-points) to 3 s (9 bands, 613 irreducible k-points) on 4 vCPUs (Intel Xeon), summing to 10 s.", "Together these used 5.0 vCPU-hours."]}}